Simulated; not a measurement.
{"formula": "YCuSi", "space_group": "P6_3/mmc", "property": "electric field gradients and quadrupole couplings", "method": {"name": "r²SCAN", "program": "our DFT code", "known_error": "In our tests on 74 crystals, 83 quadrupole couplings of various elements lay typically 10% from the measured ones, and within 25% four times in five, though small ones can be far off."}, "notes": ["The gradients are for atoms at rest. Vzz is the tensor's principal value of largest size. A coupling is the size of eQVzz/h, for the isotope's tabulated quadrupole moment Q (Stone, IAEA, INDC(NDS)-0833, 2021)."], "caution": "Some of these results are doubtful; see the notes after them.", "values": {"sites": {"Y": {"Vzz_1e21_V_per_m2": -1.44, "asymmetry": 0.0}, "Cu": {"Vzz_1e21_V_per_m2": 7.3, "asymmetry": 0.0, "Vzz_axis": "along c", "isotope": "63Cu", "quadrupole_coupling_size_MHz": 38.8, "highest_NQR_line_MHz": 19.4}, "Si": {"Vzz_1e21_V_per_m2": 0.35, "asymmetry": 0.0}}}, "structure": {"cell": {"a": 4.098, "c": 7.679}, "sites": [["Y", "2a", 0, 0, 0], ["Cu", "2c", "1/3", "2/3", 0.25], ["Si", "2d", "1/3", "2/3", 0.75]], "relaxed_in": "r²SCAN", "starting_structure": "a calculated one from the Open Quantum Materials Database"}, "ground_state": {"method": "r²SCAN", "program": "our DFT code", "energy_above_hull_meV_per_atom": 0, "magnetic_order": "none"}, "notes_on_the_results": {"notes": ["By Löwdin's projections, Cu's d orbitals hold 9.69 electrons, and dxy + dx²−y² − (dxz + dyz)/2 − dz² is −0.06, with z along the axis of Vzz. These counts move charge from anions to cations, so they compare only between sites with like neighbours, and to about 0.03 electron. A positive imbalance makes Vzz more positive, but uneven p orbitals, which aren't counted, often outweigh it.", "At Y and Si, a coarser mesh of k-points may change the gradient by up to a quarter, or by 0.04 × 10²¹ V/m² where it is small.", "The remaining notes are on the crystal's structure and ground state.", "The crystal's relaxation began in space group Pnma with 12 atoms in the primitive cell, and ended within 0.03 Å of the higher symmetry of space group P6_3/mmc.", "An estimate puts this formula's other structure higher. It rests on a stored DFT result in ABINIT's r²SCAN, shifted by a fit to the scale of our DFT code's r²SCAN. Only the shift depends on a structure that a learned potential relaxed."]}, "run_times": {"this_property": ["Our DFT code, r²SCAN single point with electric field gradients (6 atoms, 4,400 k-points): 7 s on 16 vCPUs (Intel Xeon).", "Our DFT code, r²SCAN single point with electric field gradients (6 atoms, 2,304 k-points): 30 s on 4 vCPUs (Intel Xeon).", "Our DFT code, r²SCAN single point (6 atoms, 1,008 k-points): 14 s on 4 vCPUs (Intel Xeon).", "Together these used 4.8 vCPU-minutes."]}}